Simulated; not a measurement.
{"material": "amorphous P₀.₉Pr₀.₁O₂.₄ on GaN", "family": "amorphous insulators on GaN and silicon carbide", "design": {"channel": "GaN", "host": "P", "guest": "Pr", "share": 0.1, "nitrogen": 0}, "what": "band alignment of amorphous P₀.₉Pr₀.₁O₂.₄ on GaN(0001)", "method": "The line-up is the mean of 10 stacks in r²SCAN, and the insulator's edges are the median of 6 vibrating cells in dielectric-dependent PBE0. All were quenched with the learned potential PET-MAD. The channel's edges are HSE06's, with spin–orbit coupling. The code is our DFT code, but for the channel's lattice and spin–orbit shift and the permittivity, which are VASP's. The interfaces are abrupt, with no interlayer. A stack has a gap if r²SCAN gives it over 0.3 eV at its one k-point. The others are averaged in, and the barriers are unsound if they are the majority. The optical permittivity is from r²SCAN in VASP.", "check_against_measurements": {"summary": "Barriers for holes were compared with 18 photoemission values from three groups, mostly of simple oxides on GaN. A change of insulator within one group's values was 0.63 eV off, against 1.03 eV for predicting no change, but among the metal oxides alone it was hardly better than predicting no change. Barriers for electrons failed the same check (1.6 eV off, no better than no change), and oxynitrides, the interface's own dipole and the other properties are unchecked.", "properties": {"barrier for holes": {"bar": "missed, with an error in a change of 0.63 eV, where 0.5 was allowed and predicting no change gives 1.03", "least_change_taken_as_resolved": "0.65 eV"}}, "failed": {"barrier for electrons": "an error in a change of 1.63 eV, against a bar of 0.50 and 1.60 for predicting no change"}}, "known_limit": "Against 12 measured cases on GaN and SiC, ten of this method's conduction edges were within about 0.8 eV, as often high as low. MgO's was about 3 eV too low, and that of an oxide of Al and Ti 1.5 eV too high. So a change in the barrier for electrons between insulators was no better than predicting none. Where our DFT code holds a lanthanide's 4f shell in the core, it uses pslibrary's PAW files with an added f projector. That projector was set by agreement with VASP, so a repeat in VASP isn't wholly independent.", "caveats": ["The learned potential treated Pr as La. DFT has Pr with its 4f shell in the core, so the edges leave out any 4f levels.", "By our own rule, a cell is partly crystallised if its cations' strongest Bragg peak is over half a perfect crystal's. Glassy ones have 0.15 to 0.4 of it, and some lie between.", "The hybrid's gaps of these glasses can miss those of real films by about 2 eV either way. Silica's is 9.9 eV against a measured 8.9 (Afanas'ev and Stesmans, 2000), and MgO's barriers on GaN are 2.3 eV for holes and 0.1 for electrons, against a measured 1.2 and 2.8 (Supardan and colleagues, 2019)."], "percent_of_stacks_with_a_gap": 50.0, "channel_gap_ev": 3.154, "values": {"electron_barrier_ev": 5.148, "hole_barrier_ev": 1.154, "insulator_gap_ev": 9.456, "density_g_cm3": 2.211, "optical_permittivity": 2.056}, "standard_errors_of_sampling": {"electron_barrier_ev": 0.291, "hole_barrier_ev": 0.3, "insulator_gap_ev": 0.175, "density_g_cm3": 0.08, "optical_permittivity": 0.052}, "partly_crystallised_but_counted_with_the_rest": {"stacks": "0 of 10", "cells_of_the_glass": "0 of 6"}, "definitions": "The barrier for holes is the channel's valence edge less the insulator's, and that for electrons is the insulator's conduction edge less the channel's. By our own rule, the glass's valence edge passes over one filled level for every 20 anions, which in oxides usually puts it 0.2 to 0.7 eV under the highest, and with nitrogen can put it further. Its conduction edge passes over up to as many empty levels that are spread over fewer than ten atoms.", "run_times": ["r²SCAN and HSE06 on the channel's crystal in our DFT code (4 atoms): 11 s on 16 vCPUs (Intel Xeon).", "melt, quench and vibrations of the glass with PET-MAD, 6 runs (109 atoms): 1,444 to 2,428 s each on 4 vCPUs (AMD EPYC, Intel Xeon).", "r²SCAN relaxation of the glass in our DFT code, 6 runs (109 atoms): 624 to 839 s each on 16 vCPUs (Intel Xeon).", "levels of the glass in our DFT code, once with HSE06 and twice with dielectric-dependent PBE0, 6 runs (109 atoms): 352 to 709 s each on 16 vCPUs (Intel Xeon).", "melt and quench of the insulator on the channel with PET-MAD, 10 runs (286 atoms): 937 to 1,211 s each on 16 vCPUs (AMD EPYC, Intel Xeon).", "r²SCAN relaxation of the stack in our DFT code, 10 runs (376 atoms): 706 to 2,270 s each on 16 vCPUs (Intel Xeon)."]}